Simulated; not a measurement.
{"formula": "Rb2LiSbS4", "space_group": "Fddd", "property": "relaxed structure and formation energy", "method": {"name": "r²SCAN+rVV10", "program": "dft"}, "notes": ["A learned potential took the relaxation's first steps, and DFT finished it. No distortion of lower symmetry was looked for, except any that an order of spins or orbitals brings, so the crystal may be unstable against one.", "The values with spin–orbit coupling rest on a further run, with no atom moved. All the others leave it out.", "The hull is built from a list of measured and predicted phases of these elements, in the same method. Most of those were relaxed by a learned potential and then loosely by DFT, which in a few left the potential's cell as it was.", "The formation energy is relative to bcc Rb, bcc Li, rhombohedral Sb and orthorhombic S₈.", "Our list of phases has no other structure of this formula, so none was compared.", "The gap in r²SCAN+rVV10 is typically 20 to 30% too narrow, by our tests."], "values": {"formation_energy_eV_per_atom": -1.004, "energy_above_hull_meV_per_atom": 49, "cohesive_energy_eV_per_atom": 3.3, "band_gap_eV": 2.36, "gap_is_direct": false, "least_direct_gap_eV": 2.44, "density_g_per_cm3": 3.02, "volume_Å3_per_atom": 29.41, "magnetic_order": "none", "formation_energy_with_spin_orbit_eV_per_atom": -1.002, "band_gap_with_spin_orbit_eV": 2.36, "least_direct_gap_with_spin_orbit_eV": 2.44, "dimensions_of_bonding": 3, "is_polar": false, "nearest_neighbours_Å": {"Sb–S": 2.33, "Li–S": 2.43, "Rb–S": 3.51}, "neighbours": {"Rb": "8 S at 3.51 to 3.64 Å", "Li": "4 S at 2.43 Å [LiS₄ tetrahedron, angles 101 to 117°]", "Sb": "4 S at 2.33 Å [SbS₄ tetrahedron, angles 107 to 114°]", "S": "1 Sb at 2.33 Å, 1 Li at 2.43 Å and 4 Rb at 3.51 to 3.64 Å"}, "shortest_distances_of_other_pairs_Å": {"Li–Sb": 2.94}, "lowest_mixture_of_other_formulas": [{"formula": "Rb3SbS4", "space_group": "Pnma", "share_of_atoms": 0.667, "formation_energy_eV_per_atom": -1.087, "structure_is_from": "the Materials Project"}, {"formula": "Li3SbS4", "space_group": "Pmn2_1", "share_of_atoms": 0.333, "formation_energy_eV_per_atom": -0.987, "structure_is_from": "the Materials Project"}], "energy_above_that_mixture_meV_per_atom": 49}, "structure": {"origin_choice": 2, "cell": {"a": 5.884, "b": 13.461, "c": 23.767}, "sites": [["Rb", "16g", 0.125, 0.125, 0.3035], ["Li", "8a", 0.125, 0.125, 0.125], ["Sb", "8b", 0.125, 0.125, 0.625], ["S", "32h", 0.1118, 0.2726, 0.8217]], "relaxed_in": "r²SCAN+rVV10", "before_relaxation": {"source": "a calculated one from the Alexandria database", "space_group": "Fddd", "origin_choice": 2, "cell": {"a": 6.005, "b": 14.026, "c": 24.379}, "sites": [["Rb", "16g", 0.125, 0.125, 0.3048], ["Li", "8a", 0.125, 0.125, 0.125], ["Sb", "8b", 0.125, 0.125, 0.625], ["S", "32h", 0.1101, 0.2753, 0.8229]]}}, "notes_on_the_results": {"notes": ["Through its 4 S, Li shares edges with 2 Sb. Through its 4 S, Sb shares edges with 2 Li. That count leaves out Rb.", "No moments survive from a start with parallel spins.", "The band gap is indirect, from a point near k = (0.56, 0, 0.04) to Γ. The least direct gap lies at Γ. Here k is in the reciprocal axes of the conventional cell."], "on_the_method": {"known_error": "On compounds with a large volume per atom in our tests, it missed measured formation enthalpies by 0.06 eV per atom and volumes by 1.7% on average. Its competing phases and elements may have used any of our builds. Put on one zero, their energies agreed within 0.13 meV per atom in nine of ten, but about one magnetic run in fifty ended in another state."}}, "run_times": {"relaxation_and_ground_state": ["The learned potential PET-MAD, first guess at the structure, which DFT may not use (16 atoms): 19 s on 4 vCPUs (Intel Xeon).", "r²SCAN+rVV10 single point, 2 runs (16 atoms, 20 k-points): 15 s and 27 s (spin-polarised) on 4 vCPUs (Intel Xeon).", "r²SCAN+rVV10 single point (16 atoms, 120 k-points): 14 s on 16 vCPUs (Intel Xeon).", "r²SCAN+rVV10 relaxation (16 atoms, 20 k-points, 6 steps): 13 s on 16 vCPUs (Intel Xeon).", "r²SCAN+rVV10 single point with band energies, 3 runs (16 atoms, 20 k-points): from 8 s (bands at 21 k-points) to 12 s (bands at 64 k-points) on 16 vCPUs (Intel Xeon), summing to 29 s.", "r²SCAN+rVV10+SOC single point with band energies (16 atoms, 20 k-points, bands at 10 k-points): 21 s on 16 vCPUs (Intel Xeon).", "Together these used 25 vCPU-minutes."]}}